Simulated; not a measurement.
{"formula": "WNiP2", "space_group": "P6_3/mmc", "property": "Bader charges", "method": {"name": "r²SCAN, with Bader's analysis of the density", "program": "our DFT code", "known_error": "In our tests on over 100 crystals, our DFT code's and VASP's mean charges of an element differed by 0.01 e in the median, and by about 0.3 e at most, in perchlorates, where our DFT code's match a calculation with all the electrons."}, "notes": ["A Bader charge is not an oxidation state: in a salt it's usually smaller, and in an alloy it also counts how the atoms share the space.", "Our own script averages the atoms' charges, and gives any maximum of the density on a bond between two like atoms of a non-metal or metalloid to those atoms.", "Electrons between the atoms, as in an electride, count as an atom's unless the density has a maximum there.", "The values leave out spin–orbit coupling."], "caution": "The crystal's structure or ground state is in some doubt; see the notes after the results.", "structure": {"cell": {"a": 3.334, "c": 11.163}, "sites": [["W", "2b", 0, 0, 0.25], ["Ni", "2a", 0, 0, 0], ["P", "4f", "1/3", "2/3", 0.1129]], "relaxed_in": "r²SCAN", "starting_structure": "a calculated one from the Materials Project"}, "values": {"mean_charges_e": {"W": 1.05, "Ni": 0.22, "P": -0.63}, "mean_basin_volumes_Å3": {"W": 13.9, "Ni": 9.8, "P": 15.0}}, "ground_state": {"method": "r²SCAN", "program": "our DFT code", "energy_above_hull_meV_per_atom": 0, "magnetic_order": "none"}, "notes_on_the_results": {"notes": ["The remaining notes are on the crystal's structure and ground state.", "Learned potentials relaxed some other structures of this formula and put them higher, and DFT didn't calculate them, so one may still be lower."]}, "run_times": {"this_property": ["Our DFT code, r²SCAN single point with Bader charges (8 atoms, 1,125 k-points): 16 s on 4 vCPUs (AMD EPYC)."]}}